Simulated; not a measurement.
{"material": "amorphous Ga₂₄Sb₉Se₆₇", "family": "selector and phase-change alloys", "design": {"base": "Se", "second": "Sb", "second_percent": 9, "third": "Ga", "third_percent": 24, "fourth": null, "fourth_percent": 0}, "nominal_atomic_percent": {"Ga": 24.0, "Sb": 9.0, "Se": 67.0}, "method": "A learned potential (a NEP) made 4 melts of about 100 atoms at 1400 K. The DFT code then cooled them on r²SCAN+rVV10's own forces, from 1200 to 300 K at 14 K/ps under 0.3 GPa, at Γ, with large-core PAW datasets, a cutoff of 300 eV, a smearing of 0.15 eV, steps of 10 fs and a loose convergence of the electrons. It then relaxed the atoms and the volume at 0 K, with its usual datasets. The load was chosen to bring six trial glasses near their measured densities when a learned potential cooled them. So fast a quench leaves more disorder than a real glass has, and the composition may really crystallise or unmix. The DFT code calculated the cells in r²SCAN+rVV10 at Γ, without spin. A cell counts as relaxed if no force is over 0.15 eV/Å. A learned potential proposes how the ions follow a strain or a field, and directions in which it slides are pinned. That can leave one cell's modulus a fifth too high. The moduli are Voigt's averages, an upper bound. Neighbours are counted within 0.4 Å of the sum of their covalent radii but not across four-membered rings, and their means are over the atoms. The mean bond length averages each kind of bond's median. The formation energy is from the elements' crystals, in the same build and at the same cutoff but on their own k-meshes, with no correction. The electrons' responses are plain r²SCAN's. ε∞ and the Born charges are by perturbation theory, on a shifted 2×2×2 mesh. The spectrum is the DFT code's, of independent electrons on a 2×2×2 mesh, with the empty bands raised by HSE06's shift. Tauc's line is fitted where α is 100,000 to 400,000 per cm. The index is at 1550 nm, from that spectrum alone. The index leaves out the defects' absorption, below the Tauc gap or under 0.25 eV in r²SCAN. From that cut up to the foot of the range of Tauc's fit, or to 0.2 eV above the cut if that is higher, ε₂ is capped by a curve of Tauc's form, (1 − cut/E)², which is scaled to meet the spectrum there, so that ε₂ falls to zero with no step. That shape is a choice. The index's standard error holds the cut and the cap still. A nearly gapless cell's index can be a fifth from the others'. In plain r²SCAN the mean gap of the cells is 0.96 eV at Γ, but 0.88 eV on the spectrum's mesh, so a gap at Γ can overstate a cell's band gap.", "check_against_measurements": "None of these values has been checked against measurements.", "density_g_per_cm3": {"mean": 4.627, "standard_error": 0.005, "cells": 4}, "youngs_modulus_gpa": null, "refractive_index": {"mean": 2.661, "standard_error": 0.009, "cells": 4}, "static_dielectric_constant": {"mean": 15.176, "standard_error": 0.743, "cells": 4}, "tauc_gap_ev": {"mean": 1.714, "standard_error": 0.08, "cells": 4}, "mean_coordination": {"mean": 2.835, "standard_error": 0.012, "cells": 4}, "mean_bond_length_angstrom": {"mean": 2.466, "standard_error": 0.001, "cells": 4}, "formation_energy_ev_per_atom": {"mean": -0.371, "standard_error": 0.003, "cells": 4}, "reuss_lower_bound_on_youngs_modulus_gpa": null, "neighbours": {"Ga": {"Se": {"number": 4.01, "median_distance_angstrom": 2.43}}, "Sb": {"Se": {"number": 3.083, "median_distance_angstrom": 2.646}}, "Se": {"Ga": {"number": 1.437, "median_distance_angstrom": 2.43}, "Sb": {"number": 0.414, "median_distance_angstrom": 2.646}, "Se": {"number": 0.53, "median_distance_angstrom": 2.381}}}, "spectrum": {"note": "Near and below the gap it includes the defect states that so fast a quench leaves. There one cell's transition can dominate, and so coarse a mesh can exaggerate it. Points that those lowest transitions dominate are left out.", "photon_energy_ev": [1.2, 1.7, 2.2, 2.7, 3.2, 3.7, 4.2, 4.7], "epsilon_2": [0.745, 0.32, 1.603, 4.139, 6.814, 7.504, 8.227, 8.321]}, "each_cells_hse06_gap_between_levels_at_gamma_ev": [1.717, 1.278, 1.926, 0.703], "hse06_shift_of_the_spectrum_ev": 0.508, "each_cells_refractive_index": [2.641, 2.681, 2.671, 2.65], "notes_on_the_results": {"why_null": "Values of youngs_modulus_gpa and reuss_lower_bound_on_youngs_modulus_gpa that aren't known to be sound are left out.", "remarks": ["HSE06's highest filled and lowest empty levels at Γ may be a defect's.", "HSE06's shift is how much further apart it puts the six levels on each side of the gap, on average, than r²SCAN does.", "Tauc's line is fitted to the cells' mean r²SCAN spectrum of independent electrons, raised by HSE06's shift, where α is 100,000 to 400,000 cm⁻¹.", "The cells that have a spectrum have a mean density of 4.627 g/cm³.", "The index depends on the place and the shape of its cut. With a linear ramp from 0.2 eV below the cut to 0.2 eV above it, in place of the cap, it would be 2.672."]}, "run_times": ["melt and quench on a learned NEP in LAMMPS, and an anneal on PET-MAD-S 1.6, of which only 4 hot melts are used here, 6 runs (97 to 103 atoms): 1,244 to 1,467 s each on 4 vCPUs (AMD EPYC).", "r²SCAN+rVV10 dynamics in the DFT code, for one of a quench's four stages, 16 runs (97 to 103 atoms): 209 to 265 s each on one H100.", "r²SCAN+rVV10 relaxation, 4 runs (97 to 103 atoms): 318 to 551 s each on 8 vCPUs (Intel Xeon).", "r²SCAN optical spectrum and HSE06 levels in the DFT code, 4 runs (97 to 103 atoms): 129 to 299 s each on 16 vCPUs (AMD EPYC, Intel Xeon).", "r²SCAN+rVV10 elastic constants in the DFT code, with the ions' moves proposed by the learned potential PET-MAD-S 1.6, 4 runs (97 to 103 atoms): 156 to 376 s each on 16 vCPUs (AMD EPYC, Intel Xeon).", "r²SCAN response to a field in the DFT code, 4 runs (97 to 103 atoms): 21 to 28 s each on one H100.", "r²SCAN+rVV10 force constants in the DFT code, along moves proposed by the learned potential PET-MAD-S 1.6, 4 runs (97 to 103 atoms): 114 to 216 s each on 16 vCPUs (AMD EPYC)."]}